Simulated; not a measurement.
{"material": "amorphous Hf₀.₈Nb₀.₂O₁.₈N₀.₂ on 4H-SiC", "family": "amorphous insulators on GaN and silicon carbide", "design": {"channel": "4H-SiC", "host": "Hf", "guest": "Nb", "share": 0.2, "nitrogen": 0.1}, "what": "one periodic stack of amorphous Hf₀.₈Nb₀.₂O₁.₈N₀.₂ and 4H-SiC(0001), with two interfaces", "formula": "Hf24Nb6C120H24N8O63Si120", "method": "Quenched from the melt with the learned potential PET-MAD, and partly relaxed in r²SCAN with the channel's inner planes held. The barriers use this stack's line-up, HSE06 edges for the channel, and dielectric-dependent PBE0 edges for the vibrating glass. The channel is two mirrored halves, whose backs are capped with hydrogen and face each other across a gap.", "check_against_measurements": {"summary": "Barriers for holes were compared with 18 photoemission values from three groups, mostly of simple oxides on GaN. A change of insulator within one group's values was 0.63 eV off, against 1.03 eV for predicting no change, but among the metal oxides alone it was hardly better than predicting no change. Barriers for electrons failed the same check (1.6 eV off, no better than no change), and oxynitrides, the interface's own dipole and the other properties are unchecked.", "properties": {"barrier for holes": {"bar": "missed, with an error in a change of 0.63 eV, where 0.5 was allowed and predicting no change gives 1.03", "least_change_taken_as_resolved": "0.65 eV"}}, "failed": {"barrier for electrons": "an error in a change of 1.63 eV, against a bar of 0.50 and 1.60 for predicting no change"}}, "known_limit": "Against 12 measured cases on GaN and SiC, ten of this method's conduction edges were within about 0.8 eV, as often high as low. MgO's was about 3 eV too low, and that of an oxide of Al and Ti 1.5 eV too high. So a change in the barrier for electrons between insulators was no better than predicting none.", "caveats": ["By our own rule, a cell is partly crystallised if its cations' strongest Bragg peak is over half a perfect crystal's. Glassy ones have 0.15 to 0.4 of it, and some lie between.", "The hybrid's gaps of these glasses can miss those of real films by about 2 eV either way. Silica's is 9.9 eV against a measured 8.9 (Afanas'ev and Stesmans, 2000), and MgO's barriers on GaN are 2.3 eV for holes and 0.1 for electrons, against a measured 1.2 and 2.8 (Supardan and colleagues, 2019)."], "against_photoemission": "This very pair wasn't compared. In the check's HfO₂ on 4H-SiC, the insulator's conduction edge over the channel's valence edge is 0.23 eV above one group's measured value, and the barrier for holes is 0.57 eV above one group's measured value. Nitrogen moves the valence edge, and this design may miss by another amount.", "quench_ps": 13.8, "partly_crystallised": false, "strongest_bragg_peak_of_the_cations": 0.294, "barriers_ev": {"electrons": 0.115, "holes": 1.649}, "r2scan_gap_at_one_k_point_ev": 2.144, "largest_force_left_ev_angstrom": 0.086, "structure_from_learned_potential": {"lattice_angstrom": [[9.228, 5.328, 0.0], [-9.228, 5.328, 0.0], [0.0, 0.0, 43.649]], "sites_fractional": [["Si", 0.0032, 0.4967, 0.629], ["Si", 0.1661, 0.8322, 0.6292], ["Si", 0.9983, 0.9948, 0.6273], ["Si", 0.1719, 0.3287, 0.6276], ["Si", 0.3317, 0.662, 0.6269], ["Si", 0.3387, 0.1664, 0.6272], ["Si", 0.5039, 0.4995, 0.6289], ["Si", 0.6628, 0.83, 0.6288], ["Si", 0.5015, 0.9971, 0.6268], ["Si", 0.6695, 0.3319, 0.6272], ["Si", 0.8372, 0.6672, 0.629], ["Si", 0.8338, 0.1604, 0.6282], ["C", 0.1667, 0.6657, 0.6139], ["C", 0.3343, 0.998, 0.6139], ["C", 0.1691, 0.1628, 0.6137], ["C", 0.3355, 0.4972, 0.6136], ["C", 0.4985, 0.8298, 0.6132], ["C", 0.5025, 0.3334, 0.6132], ["C", 0.669, 0.6663, 0.6143], ["C", 0.8311, 0.9944, 0.6133], ["C", 0.6687, 0.1642, 0.6132], ["C", 0.837, 0.4998, 0.6146], ["C", 0.0014, 0.831, 0.6133], ["C", 0.0029, 0.3294, 0.6144], ["Si", 0.1663, 0.6666, 0.5705], ["Si", 0.3331, 0.9995, 0.5703], ["Si", 0.167, 0.1661, 0.5702], ["Si", 0.3337, 0.4994, 0.5702], ["Si", 0.4999, 0.8328, 0.57], ["Si", 0.5003, 0.3336, 0.5701], ["Si", 0.6673, 0.6669, 0.5707], ["Si", 0.8324, 0.9986, 0.5703], ["Si", 0.6671, 0.1662, 0.5701], ["Si", 0.8343, 0.5004, 0.5707], ["Si", 0.9999, 0.8326, 0.5703], ["Si", 0.0005, 0.3327, 0.5706], ["C", 0.1667, 0.5, 0.5559], ["C", 0.3333, 0.8333, 0.5559], ["C", 0.1667, 1.0, 0.5559], ["C", 0.3333, 0.3333, 0.5559], ["C", 0.5, 0.6667, 0.5559], ["C", 0.5, 0.1667, 0.5559], ["C", 0.6667, 0.5, 0.5559], ["C", 0.8333, 0.8333, 0.5559], ["C", 0.6667, 1.0, 0.5559], ["C", 0.8333, 0.3333, 0.5559], ["C", 0.0, 0.6667, 0.5559], ["C", 0.0, 0.1667, 0.5559], ["Si", 0.1667, 0.5, 0.5125], ["Si", 0.3333, 0.8333, 0.5125], ["Si", 0.1667, 1.0, 0.5125], ["Si", 0.3333, 0.3333, 0.5125], ["Si", 0.5, 0.6667, 0.5125], ["Si", 0.5, 0.1667, 0.5125], ["Si", 0.6667, 0.5, 0.5125], ["Si", 0.8333, 0.8333, 0.5125], ["Si", 0.6667, 1.0, 0.5125], ["Si", 0.8333, 0.3333, 0.5125], ["Si", 0.0, 0.6667, 0.5125], ["Si", 0.0, 0.1667, 0.5125], ["C", 0.1667, 0.6667, 0.498], ["C", 0.3333, 0.0, 0.498], ["C", 0.1667, 0.1667, 0.498], ["C", 0.3333, 0.5, 0.498], ["C", 0.5, 0.8333, 0.498], ["C", 0.5, 0.3333, 0.498], ["C", 0.6667, 0.6667, 0.498], ["C", 0.8333, 0.0, 0.498], ["C", 0.6667, 0.1667, 0.498], ["C", 0.8333, 0.5, 0.498], ["C", 0.0, 0.8333, 0.498], ["C", 0.0, 0.3333, 0.498], ["Si", 0.1667, 0.6667, 0.4548], ["Si", 0.3333, 0.0, 0.4548], ["Si", 0.1667, 0.1667, 0.4548], ["Si", 0.3333, 0.5, 0.4548], ["Si", 0.5, 0.8333, 0.4548], ["Si", 0.5, 0.3333, 0.4548], ["Si", 0.6667, 0.6667, 0.4548], ["Si", 0.8333, 0.0, 0.4548], ["Si", 0.6667, 0.1667, 0.4548], ["Si", 0.8333, 0.5, 0.4548], ["Si", 0.0, 0.8333, 0.4548], ["Si", 0.0, 0.3333, 0.4548], ["C", 1.0, 0.5, 0.4405], ["C", 0.1667, 0.8333, 0.4405], ["C", 0.0, 0.0, 0.4405], ["C", 0.1667, 0.3333, 0.4405], ["C", 0.3333, 0.6667, 0.4405], ["C", 0.3333, 0.1667, 0.4405], ["C", 0.5, 0.5, 0.4405], ["C", 0.6667, 0.8333, 0.4405], ["C", 0.5, 1.0, 0.4405], ["C", 0.6667, 0.3333, 0.4405], ["C", 0.8333, 0.6667, 0.4405], ["C", 0.8333, 0.1667, 0.4405], ["Si", 1.0, 0.5, 0.3971], ["Si", 0.1667, 0.8333, 0.3971], ["Si", 0.0, 0.0, 0.3971], ["Si", 0.1667, 0.3333, 0.3971], ["Si", 0.3333, 0.6667, 0.3971], ["Si", 0.3333, 0.1667, 0.3971], ["Si", 0.5, 0.5, 0.3971], ["Si", 0.6667, 0.8333, 0.3971], ["Si", 0.5, 1.0, 0.3971], ["Si", 0.6667, 0.3333, 0.3971], ["Si", 0.8333, 0.6667, 0.3971], ["Si", 0.8333, 0.1667, 0.3971], ["C", 0.1667, 0.6667, 0.3826], ["C", 0.3333, 0.0, 0.3826], ["C", 0.1667, 0.1667, 0.3826], ["C", 0.3333, 0.5, 0.3826], ["C", 0.5, 0.8333, 0.3826], ["C", 0.5, 0.3333, 0.3826], ["C", 0.6667, 0.6667, 0.3826], ["C", 0.8333, 0.0, 0.3826], ["C", 0.6667, 0.1667, 0.3826], ["C", 0.8333, 0.5, 0.3826], ["C", 0.0, 0.8333, 0.3826], ["C", 0.0, 0.3333, 0.3826], ["H", 0.1667, 0.6667, 0.3581], ["H", 0.3333, 0.0, 0.3581], ["H", 0.1667, 0.1667, 0.3581], ["H", 0.3333, 0.5, 0.3581], ["H", 0.5, 0.8333, 0.3581], ["H", 0.5, 0.3333, 0.3581], ["H", 0.6667, 0.6667, 0.3581], ["H", 0.8333, 0.0, 0.3581], ["H", 0.6667, 0.1667, 0.3581], ["H", 0.8333, 0.5, 0.3581], ["H", 0.0, 0.8333, 0.3581], ["H", 0.0, 0.3333, 0.3581], ["Si", 0.002, 0.5086, 0.9993], ["Si", 0.1662, 0.8449, 0.999], ["Si", 0.998, 0.0093, 0.0016], ["Si", 0.1675, 0.3434, 0.9998], ["Si", 0.3358, 0.6776, 0.9976], ["Si", 0.3332, 0.1755, 0.0005], ["Si", 0.4986, 0.5093, 0.0003], ["Si", 0.6633, 0.8423, 0.9994], ["Si", 0.5008, 0.0117, 0.9987], ["Si", 0.6643, 0.3417, 0.999], ["Si", 0.8323, 0.6742, 0.0013], ["Si", 0.8328, 0.1739, 0.0023], ["C", 0.1676, 0.676, 0.013], ["C", 0.3333, 0.0079, 0.0139], ["C", 0.167, 0.1751, 0.0144], ["C", 0.3332, 0.5094, 0.0142], ["C", 0.4987, 0.8429, 0.0136], ["C", 0.4993, 0.3409, 0.0142], ["C", 0.6664, 0.6754, 0.0143], ["C", 0.8308, 0.005, 0.0149], ["C", 0.6655, 0.1756, 0.0143], ["C", 0.8333, 0.5056, 0.0135], ["C", 0.999, 0.8408, 0.0145], ["C", 0.001, 0.342, 0.0145], ["Si", 0.1672, 0.6684, 0.0569], ["Si", 0.3334, 0.0009, 0.0574], ["Si", 0.1672, 0.1684, 0.0578], ["Si", 0.3333, 0.5019, 0.0574], ["Si", 0.4994, 0.8349, 0.0571], ["Si", 0.4998, 0.3344, 0.0576], ["Si", 0.6665, 0.6684, 0.0577], ["Si", 0.8324, 0.0, 0.058], ["Si", 0.6659, 0.1681, 0.0576], ["Si", 0.8333, 0.5004, 0.0574], ["Si", 0.0, 0.8344, 0.0578], ["Si", 0.0006, 0.3355, 0.0578], ["C", 0.1667, 0.5, 0.072], ["C", 0.3333, 0.8333, 0.072], ["C", 0.1667, 1.0, 0.072], ["C", 0.3333, 0.3333, 0.072], ["C", 0.5, 0.6667, 0.072], ["C", 0.5, 0.1667, 0.072], ["C", 0.6667, 0.5, 0.072], ["C", 0.8333, 0.8333, 0.072], ["C", 0.6667, 1.0, 0.072], ["C", 0.8333, 0.3333, 0.072], ["C", 0.0, 0.6667, 0.072], ["C", 0.0, 0.1667, 0.072], ["Si", 0.1667, 0.5, 0.1154], ["Si", 0.3333, 0.8333, 0.1154], ["Si", 0.1667, 1.0, 0.1154], ["Si", 0.3333, 0.3333, 0.1154], ["Si", 0.5, 0.6667, 0.1154], ["Si", 0.5, 0.1667, 0.1154], ["Si", 0.6667, 0.5, 0.1154], ["Si", 0.8333, 0.8333, 0.1154], ["Si", 0.6667, 1.0, 0.1154], ["Si", 0.8333, 0.3333, 0.1154], ["Si", 0.0, 0.6667, 0.1154], ["Si", 0.0, 0.1667, 0.1154], ["C", 0.1667, 0.6667, 0.1298], ["C", 0.3333, 0.0, 0.1298], ["C", 0.1667, 0.1667, 0.1298], ["C", 0.3333, 0.5, 0.1298], ["C", 0.5, 0.8333, 0.1298], ["C", 0.5, 0.3333, 0.1298], ["C", 0.6667, 0.6667, 0.1298], ["C", 0.8333, 0.0, 0.1298], ["C", 0.6667, 0.1667, 0.1298], ["C", 0.8333, 0.5, 0.1298], ["C", 0.0, 0.8333, 0.1298], ["C", 0.0, 0.3333, 0.1298], ["Si", 0.1667, 0.6667, 0.1731], ["Si", 0.3333, 0.0, 0.1731], ["Si", 0.1667, 0.1667, 0.1731], ["Si", 0.3333, 0.5, 0.1731], ["Si", 0.5, 0.8333, 0.1731], ["Si", 0.5, 0.3333, 0.1731], ["Si", 0.6667, 0.6667, 0.1731], ["Si", 0.8333, 0.0, 0.1731], ["Si", 0.6667, 0.1667, 0.1731], ["Si", 0.8333, 0.5, 0.1731], ["Si", 0.0, 0.8333, 0.1731], ["Si", 0.0, 0.3333, 0.1731], ["C", 1.0, 0.5, 0.1874], ["C", 0.1667, 0.8333, 0.1874], ["C", 0.0, 0.0, 0.1874], ["C", 0.1667, 0.3333, 0.1874], ["C", 0.3333, 0.6667, 0.1874], ["C", 0.3333, 0.1667, 0.1874], ["C", 0.5, 0.5, 0.1874], ["C", 0.6667, 0.8333, 0.1874], ["C", 0.5, 1.0, 0.1874], ["C", 0.6667, 0.3333, 0.1874], ["C", 0.8333, 0.6667, 0.1874], ["C", 0.8333, 0.1667, 0.1874], ["Si", 1.0, 0.5, 0.2307], ["Si", 0.1667, 0.8333, 0.2307], ["Si", 0.0, 0.0, 0.2307], ["Si", 0.1667, 0.3333, 0.2307], ["Si", 0.3333, 0.6667, 0.2307], ["Si", 0.3333, 0.1667, 0.2307], ["Si", 0.5, 0.5, 0.2307], ["Si", 0.6667, 0.8333, 0.2307], ["Si", 0.5, 1.0, 0.2307], ["Si", 0.6667, 0.3333, 0.2307], ["Si", 0.8333, 0.6667, 0.2307], ["Si", 0.8333, 0.1667, 0.2307], ["C", 0.1667, 0.6667, 0.2452], ["C", 0.3333, 0.0, 0.2452], ["C", 0.1667, 0.1667, 0.2452], ["C", 0.3333, 0.5, 0.2452], ["C", 0.5, 0.8333, 0.2452], ["C", 0.5, 0.3333, 0.2452], ["C", 0.6667, 0.6667, 0.2452], ["C", 0.8333, 0.0, 0.2452], ["C", 0.6667, 0.1667, 0.2452], ["C", 0.8333, 0.5, 0.2452], ["C", 0.0, 0.8333, 0.2452], ["C", 0.0, 0.3333, 0.2452], ["H", 0.1667, 0.6667, 0.2697], ["H", 0.3333, 0.0, 0.2697], ["H", 0.1667, 0.1667, 0.2697], ["H", 0.3333, 0.5, 0.2697], ["H", 0.5, 0.8333, 0.2697], ["H", 0.5, 0.3333, 0.2697], ["H", 0.6667, 0.6667, 0.2697], ["H", 0.8333, 0.0, 0.2697], ["H", 0.6667, 0.1667, 0.2697], ["H", 0.8333, 0.5, 0.2697], ["H", 0.0, 0.8333, 0.2697], ["H", 0.0, 0.3333, 0.2697], ["O", 0.7419, 0.0117, 0.7269], ["N", 0.1501, 0.8665, 0.96], ["O", 0.5138, 0.5047, 0.6663], ["Hf", 0.5016, 0.179, 0.9318], ["Nb", 0.1484, 0.0251, 0.9378], ["O", 0.261, 0.5802, 0.7826], ["O", 0.9611, 0.6393, 0.7262], ["N", 0.6527, 0.7133, 0.9083], ["O", 0.5013, 0.918, 0.8357], ["O", 0.3409, 0.1399, 0.7883], ["N", 0.9024, 0.5036, 0.847], ["O", 0.8322, 0.1722, 0.9656], ["O", 0.1302, 0.6437, 0.9051], ["Hf", 0.6515, 0.07, 0.8636], ["O", 0.6798, 0.3621, 0.7859], ["O", 0.1663, 0.3549, 0.9626], ["O", 0.2937, 0.8299, 0.7862], ["O", 0.7581, 0.807, 0.8438], ["Hf", 0.7852, 0.5308, 0.7548], ["Hf", 0.1449, 0.4622, 0.6949], ["O", 0.0066, 0.2777, 0.7145], ["Nb", 0.2826, 0.2444, 0.7009], ["O", 0.6003, 0.4872, 0.8441], ["O", 0.8317, 0.1415, 0.6651], ["O", 0.8548, 0.8461, 0.7124], ["Hf", 0.6577, 0.5515, 0.9319], ["N", 0.8138, 0.0474, 0.8927], ["O", 0.4687, 0.981, 0.721], ["Hf", 0.6441, 0.6617, 0.813], ["O", 0.9617, 0.5237, 0.7799], ["O", 0.0199, 0.0344, 0.8545], ["Hf", 0.4907, 0.3036, 0.8101], ["Hf", 0.188, 0.5058, 0.9331], ["Hf", 0.8386, 0.3532, 0.8113], ["N", 0.2595, 0.6425, 0.7234], ["N", 0.8305, 0.5712, 0.9038], ["O", 0.3613, 0.241, 0.8498], ["O", 0.1299, 0.8472, 0.8547], ["O", 0.9945, 0.9916, 0.6643], ["O", 0.5388, 0.745, 0.7868], ["O", 0.5257, 0.3811, 0.9033], ["O", 0.563, 0.0611, 0.7771], ["O", 0.8324, 0.6671, 0.9631], ["O", 0.5371, 0.7119, 0.7217], ["Hf", 0.2095, 0.0581, 0.8689], ["O", 0.2057, 0.3747, 0.8558], ["O", 0.6625, 0.3199, 0.6641], ["O", 0.0193, 0.4916, 0.6661], ["Hf", 0.6711, 0.665, 0.6943], ["O", 0.0096, 0.8696, 0.9094], ["Hf", 0.4056, 0.5703, 0.7554], ["Nb", 0.0779, 0.6564, 0.8629], ["O", 0.3568, 0.175, 0.6658], ["O", 0.7858, 0.6718, 0.7829], ["O", 0.0141, 0.3416, 0.9055], ["O", 0.5064, 0.0389, 0.9612], ["O", 0.8543, 0.2048, 0.8425], ["O", 0.3607, 0.557, 0.9058], ["O", 0.2182, 0.6477, 0.8405], ["O", 0.0121, 0.5212, 0.9606], ["Hf", 0.0289, 0.8288, 0.7016], ["O", 0.6497, 0.3467, 0.9608], ["O", 0.5078, 0.5202, 0.9632], ["N", 0.6658, 0.2148, 0.8996], ["O", 0.118, 0.0863, 0.7136], ["O", 0.8686, 0.2316, 0.7792], ["O", 0.4536, 0.6272, 0.84], ["Hf", 0.9108, 0.0718, 0.6984], ["O", 0.5221, 0.8977, 0.9008], ["O", 0.7002, 0.2718, 0.7255], ["O", 0.3309, 0.1737, 0.9618], ["Hf", 0.0195, 0.2131, 0.8685], ["O", 0.4047, 0.1946, 0.7235], ["Nb", 0.3896, 0.7432, 0.8148], ["Hf", 0.364, 0.013, 0.7596], ["O", 0.3201, 0.05, 0.9072], ["O", 0.3257, 0.6529, 0.6647], ["Hf", 0.4458, 0.8038, 0.6974], ["Hf", 0.5394, 0.1688, 0.6932], ["Nb", 0.7207, 0.1411, 0.7515], ["O", 0.6493, 0.8486, 0.9619], ["O", 0.1582, 0.8369, 0.6666], ["Hf", 0.8344, 0.8671, 0.8842], ["O", 0.6341, 0.2415, 0.8381], ["O", 0.842, 0.6789, 0.6669], ["O", 0.6385, 0.8195, 0.6667], ["O", 0.1925, 0.3267, 0.6662], ["Hf", 0.4045, 0.4603, 0.8693], ["Hf", 0.1413, 0.6717, 0.7569], ["Hf", 0.7066, 0.41, 0.8736], ["O", 0.3066, 0.4062, 0.7228], ["Hf", 0.9974, 0.6816, 0.9337], ["O", 0.4994, 0.9924, 0.6649], ["Hf", 0.8269, 0.1975, 0.9227], ["Nb", 0.5138, 0.7628, 0.9276], ["N", 0.341, 0.6816, 0.958], ["O", 0.6382, 0.5226, 0.7262], ["O", 0.4744, 0.4655, 0.7877], ["O", 0.1535, 0.1595, 0.9031], ["O", 0.0082, 0.0282, 0.9638], ["O", 0.1759, 0.8752, 0.7379]]}, "structure_after_r2scan": {"lattice_angstrom": [[9.228, 5.328, 0.0], [-9.228, 5.328, 0.0], [0.0, 0.0, 43.649]], "sites_fractional": [["Si", 0.0031, 0.4938, 0.6291], ["Si", 0.1648, 0.8297, 0.6293], ["Si", 0.9976, 0.9932, 0.6269], ["Si", 0.1716, 0.3269, 0.6274], ["Si", 0.3319, 0.661, 0.6274], ["Si", 0.3374, 0.1641, 0.6271], ["Si", 0.503, 0.4974, 0.6282], ["Si", 0.6631, 0.8277, 0.6288], ["Si", 0.5011, 0.9948, 0.6271], ["Si", 0.6678, 0.3284, 0.6277], ["Si", 0.8366, 0.664, 0.6287], ["Si", 0.8331, 0.158, 0.6281], ["C", 0.1664, 0.6637, 0.6142], ["C", 0.3338, 0.9959, 0.6142], ["C", 0.1685, 0.1608, 0.6135], ["C", 0.3348, 0.4962, 0.6136], ["C", 0.4987, 0.8281, 0.6135], ["C", 0.5017, 0.331, 0.6133], ["C", 0.6691, 0.6644, 0.6141], ["C", 0.8307, 0.9926, 0.6131], ["C", 0.6681, 0.1621, 0.6134], ["C", 0.836, 0.4963, 0.6149], ["C", 0.0007, 0.829, 0.6133], ["C", 0.0022, 0.3271, 0.6144], ["Si", 0.1663, 0.6663, 0.5707], ["Si", 0.333, 0.9991, 0.5704], ["Si", 0.1671, 0.1658, 0.5701], ["Si", 0.3335, 0.4994, 0.5703], ["Si", 0.4999, 0.8325, 0.5702], ["Si", 0.5002, 0.3331, 0.5702], ["Si", 0.6675, 0.6668, 0.5706], ["Si", 0.8322, 0.9981, 0.5702], ["Si", 0.667, 0.1658, 0.5703], ["Si", 0.8341, 0.4996, 0.5708], ["Si", 0.9999, 0.8322, 0.5703], ["Si", 0.0004, 0.3322, 0.5707], ["C", 0.1667, 0.5, 0.5559], ["C", 0.3333, 0.8333, 0.5559], ["C", 0.1667, 1.0, 0.5559], ["C", 0.3333, 0.3333, 0.5559], ["C", 0.5, 0.6667, 0.5559], ["C", 0.5, 0.1667, 0.5559], ["C", 0.6667, 0.5, 0.5559], ["C", 0.8333, 0.8333, 0.5559], ["C", 0.6667, 1.0, 0.5559], ["C", 0.8333, 0.3333, 0.5559], ["C", 0.0, 0.6667, 0.5559], ["C", 0.0, 0.1667, 0.5559], ["Si", 0.1667, 0.5, 0.5125], ["Si", 0.3333, 0.8333, 0.5125], ["Si", 0.1667, 1.0, 0.5125], ["Si", 0.3333, 0.3333, 0.5125], ["Si", 0.5, 0.6667, 0.5125], ["Si", 0.5, 0.1667, 0.5125], ["Si", 0.6667, 0.5, 0.5125], ["Si", 0.8333, 0.8333, 0.5125], ["Si", 0.6667, 1.0, 0.5125], ["Si", 0.8333, 0.3333, 0.5125], ["Si", 0.0, 0.6667, 0.5125], ["Si", 0.0, 0.1667, 0.5125], ["C", 0.1667, 0.6667, 0.498], ["C", 0.3333, 0.0, 0.498], ["C", 0.1667, 0.1667, 0.498], ["C", 0.3333, 0.5, 0.498], ["C", 0.5, 0.8333, 0.498], ["C", 0.5, 0.3333, 0.498], ["C", 0.6667, 0.6667, 0.498], ["C", 0.8333, 0.0, 0.498], ["C", 0.6667, 0.1667, 0.498], ["C", 0.8333, 0.5, 0.498], ["C", 0.0, 0.8333, 0.498], ["C", 0.0, 0.3333, 0.498], ["Si", 0.1667, 0.6667, 0.4548], ["Si", 0.3333, 0.0, 0.4548], ["Si", 0.1667, 0.1667, 0.4548], ["Si", 0.3333, 0.5, 0.4548], ["Si", 0.5, 0.8333, 0.4548], ["Si", 0.5, 0.3333, 0.4548], ["Si", 0.6667, 0.6667, 0.4548], ["Si", 0.8333, 0.0, 0.4548], ["Si", 0.6667, 0.1667, 0.4548], ["Si", 0.8333, 0.5, 0.4548], ["Si", 0.0, 0.8333, 0.4548], ["Si", 0.0, 0.3333, 0.4548], ["C", 1.0, 0.5, 0.4405], ["C", 0.1667, 0.8333, 0.4405], ["C", 0.0, 0.0, 0.4405], ["C", 0.1667, 0.3333, 0.4405], ["C", 0.3333, 0.6667, 0.4405], ["C", 0.3333, 0.1667, 0.4405], ["C", 0.5, 0.5, 0.4405], ["C", 0.6667, 0.8333, 0.4405], ["C", 0.5, 1.0, 0.4405], ["C", 0.6667, 0.3333, 0.4405], ["C", 0.8333, 0.6667, 0.4405], ["C", 0.8333, 0.1667, 0.4405], ["Si", 1.0, 0.5, 0.3971], ["Si", 0.1667, 0.8333, 0.3971], ["Si", 0.0, 0.0, 0.3971], ["Si", 0.1667, 0.3333, 0.3971], ["Si", 0.3333, 0.6667, 0.3971], ["Si", 0.3333, 0.1667, 0.3971], ["Si", 0.5, 0.5, 0.3971], ["Si", 0.6667, 0.8333, 0.3971], ["Si", 0.5, 1.0, 0.3971], ["Si", 0.6667, 0.3333, 0.3971], ["Si", 0.8333, 0.6667, 0.3971], ["Si", 0.8333, 0.1667, 0.3971], ["C", 0.1667, 0.6667, 0.3826], ["C", 0.3333, 0.0, 0.3826], ["C", 0.1667, 0.1667, 0.3826], ["C", 0.3333, 0.5, 0.3826], ["C", 0.5, 0.8333, 0.3826], ["C", 0.5, 0.3333, 0.3826], ["C", 0.6667, 0.6667, 0.3826], ["C", 0.8333, 0.0, 0.3826], ["C", 0.6667, 0.1667, 0.3826], ["C", 0.8333, 0.5, 0.3826], ["C", 0.0, 0.8333, 0.3826], ["C", 0.0, 0.3333, 0.3826], ["H", 0.1667, 0.6667, 0.3581], ["H", 0.3333, 0.0, 0.3581], ["H", 0.1667, 0.1667, 0.3581], ["H", 0.3333, 0.5, 0.3581], ["H", 0.5, 0.8333, 0.3581], ["H", 0.5, 0.3333, 0.3581], ["H", 0.6667, 0.6667, 0.3581], ["H", 0.8333, 0.0, 0.3581], ["H", 0.6667, 0.1667, 0.3581], ["H", 0.8333, 0.5, 0.3581], ["H", 0.0, 0.8333, 0.3581], ["H", 0.0, 0.3333, 0.3581], ["Si", 0.0011, 0.5042, 0.9995], ["Si", 0.1649, 0.84, 0.999], ["Si", 0.9973, 0.0054, 0.0016], ["Si", 0.1663, 0.3383, 0.0001], ["Si", 0.3343, 0.6717, 0.9973], ["Si", 0.332, 0.1707, 0.0004], ["Si", 0.4981, 0.5054, 0.0001], ["Si", 0.663, 0.8386, 0.9992], ["Si", 0.5002, 0.007, 0.9991], ["Si", 0.6628, 0.3366, 0.9989], ["Si", 0.8314, 0.6694, 0.0008], ["Si", 0.8323, 0.1712, 0.0023], ["C", 0.1671, 0.6721, 0.0129], ["C", 0.3326, 0.004, 0.0139], ["C", 0.1663, 0.1711, 0.0145], ["C", 0.3327, 0.5049, 0.0141], ["C", 0.4979, 0.8384, 0.0134], ["C", 0.4981, 0.3373, 0.014], ["C", 0.6662, 0.6721, 0.014], ["C", 0.8304, 0.0022, 0.0147], ["C", 0.6649, 0.172, 0.0144], ["C", 0.8321, 0.5016, 0.0134], ["C", 0.9974, 0.8368, 0.0144], ["C", 0.0003, 0.3385, 0.0147], ["Si", 0.1673, 0.6678, 0.0568], ["Si", 0.3332, 0.0002, 0.0574], ["Si", 0.1671, 0.1677, 0.0578], ["Si", 0.3332, 0.5011, 0.0573], ["Si", 0.4991, 0.8339, 0.057], ["Si", 0.4995, 0.3337, 0.0575], ["Si", 0.6666, 0.6679, 0.0575], ["Si", 0.8323, 0.9994, 0.0579], ["Si", 0.6658, 0.1677, 0.0576], ["Si", 0.833, 0.4995, 0.0573], ["Si", 0.9995, 0.8336, 0.0577], ["Si", 0.0005, 0.3349, 0.0578], ["C", 0.1667, 0.5, 0.072], ["C", 0.3333, 0.8333, 0.072], ["C", 0.1667, 1.0, 0.072], ["C", 0.3333, 0.3333, 0.072], ["C", 0.5, 0.6667, 0.072], ["C", 0.5, 0.1667, 0.072], ["C", 0.6667, 0.5, 0.072], ["C", 0.8333, 0.8333, 0.072], ["C", 0.6667, 1.0, 0.072], ["C", 0.8333, 0.3333, 0.072], ["C", 0.0, 0.6667, 0.072], ["C", 0.0, 0.1667, 0.072], ["Si", 0.1667, 0.5, 0.1154], ["Si", 0.3333, 0.8333, 0.1154], ["Si", 0.1667, 1.0, 0.1154], ["Si", 0.3333, 0.3333, 0.1154], ["Si", 0.5, 0.6667, 0.1154], ["Si", 0.5, 0.1667, 0.1154], ["Si", 0.6667, 0.5, 0.1154], ["Si", 0.8333, 0.8333, 0.1154], ["Si", 0.6667, 1.0, 0.1154], ["Si", 0.8333, 0.3333, 0.1154], ["Si", 0.0, 0.6667, 0.1154], ["Si", 0.0, 0.1667, 0.1154], ["C", 0.1667, 0.6667, 0.1298], ["C", 0.3333, 0.0, 0.1298], ["C", 0.1667, 0.1667, 0.1298], ["C", 0.3333, 0.5, 0.1298], ["C", 0.5, 0.8333, 0.1298], ["C", 0.5, 0.3333, 0.1298], ["C", 0.6667, 0.6667, 0.1298], ["C", 0.8333, 0.0, 0.1298], ["C", 0.6667, 0.1667, 0.1298], ["C", 0.8333, 0.5, 0.1298], ["C", 0.0, 0.8333, 0.1298], ["C", 0.0, 0.3333, 0.1298], ["Si", 0.1667, 0.6667, 0.1731], ["Si", 0.3333, 0.0, 0.1731], ["Si", 0.1667, 0.1667, 0.1731], ["Si", 0.3333, 0.5, 0.1731], ["Si", 0.5, 0.8333, 0.1731], ["Si", 0.5, 0.3333, 0.1731], ["Si", 0.6667, 0.6667, 0.1731], ["Si", 0.8333, 0.0, 0.1731], ["Si", 0.6667, 0.1667, 0.1731], ["Si", 0.8333, 0.5, 0.1731], ["Si", 0.0, 0.8333, 0.1731], ["Si", 0.0, 0.3333, 0.1731], ["C", 1.0, 0.5, 0.1874], ["C", 0.1667, 0.8333, 0.1874], ["C", 0.0, 0.0, 0.1874], ["C", 0.1667, 0.3333, 0.1874], ["C", 0.3333, 0.6667, 0.1874], ["C", 0.3333, 0.1667, 0.1874], ["C", 0.5, 0.5, 0.1874], ["C", 0.6667, 0.8333, 0.1874], ["C", 0.5, 1.0, 0.1874], ["C", 0.6667, 0.3333, 0.1874], ["C", 0.8333, 0.6667, 0.1874], ["C", 0.8333, 0.1667, 0.1874], ["Si", 1.0, 0.5, 0.2307], ["Si", 0.1667, 0.8333, 0.2307], ["Si", 0.0, 0.0, 0.2307], ["Si", 0.1667, 0.3333, 0.2307], ["Si", 0.3333, 0.6667, 0.2307], ["Si", 0.3333, 0.1667, 0.2307], ["Si", 0.5, 0.5, 0.2307], ["Si", 0.6667, 0.8333, 0.2307], ["Si", 0.5, 1.0, 0.2307], ["Si", 0.6667, 0.3333, 0.2307], ["Si", 0.8333, 0.6667, 0.2307], ["Si", 0.8333, 0.1667, 0.2307], ["C", 0.1667, 0.6667, 0.2452], ["C", 0.3333, 0.0, 0.2452], ["C", 0.1667, 0.1667, 0.2452], ["C", 0.3333, 0.5, 0.2452], ["C", 0.5, 0.8333, 0.2452], ["C", 0.5, 0.3333, 0.2452], ["C", 0.6667, 0.6667, 0.2452], ["C", 0.8333, 0.0, 0.2452], ["C", 0.6667, 0.1667, 0.2452], ["C", 0.8333, 0.5, 0.2452], ["C", 0.0, 0.8333, 0.2452], ["C", 0.0, 0.3333, 0.2452], ["H", 0.1667, 0.6667, 0.2697], ["H", 0.3333, 0.0, 0.2697], ["H", 0.1667, 0.1667, 0.2697], ["H", 0.3333, 0.5, 0.2697], ["H", 0.5, 0.8333, 0.2697], ["H", 0.5, 0.3333, 0.2697], ["H", 0.6667, 0.6667, 0.2697], ["H", 0.8333, 0.0, 0.2697], ["H", 0.6667, 0.1667, 0.2697], ["H", 0.8333, 0.5, 0.2697], ["H", 0.0, 0.8333, 0.2697], ["H", 0.0, 0.3333, 0.2697], ["O", 0.7173, 0.9876, 0.7232], ["N", 0.148, 0.8563, 0.9598], ["O", 0.5129, 0.5029, 0.6654], ["Hf", 0.5005, 0.1657, 0.9313], ["Nb", 0.1477, 0.0169, 0.9377], ["O", 0.252, 0.5568, 0.7837], ["O", 0.955, 0.6151, 0.7259], ["N", 0.6467, 0.6939, 0.9078], ["O", 0.4944, 0.8911, 0.8362], ["O", 0.3295, 0.1159, 0.7889], ["N", 0.8943, 0.476, 0.846], ["O", 0.8315, 0.1713, 0.9656], ["O", 0.1249, 0.6261, 0.9053], ["Hf", 0.6465, 0.0489, 0.863], ["O", 0.6686, 0.3323, 0.7859], ["O", 0.1633, 0.3446, 0.9629], ["O", 0.2816, 0.8054, 0.7871], ["O", 0.7548, 0.7773, 0.8429], ["Hf", 0.7749, 0.4951, 0.7528], ["Hf", 0.1417, 0.4497, 0.6948], ["O", 0.0047, 0.2602, 0.7135], ["Nb", 0.266, 0.2224, 0.7015], ["O", 0.5926, 0.4628, 0.8437], ["O", 0.8291, 0.1361, 0.665], ["O", 0.8502, 0.8306, 0.7124], ["Hf", 0.6559, 0.5346, 0.9319], ["N", 0.8089, 0.0226, 0.8917], ["O", 0.462, 0.9716, 0.7217], ["Hf", 0.6374, 0.6354, 0.8117], ["O", 0.9519, 0.4896, 0.7786], ["O", 0.0154, 0.0132, 0.8544], ["Hf", 0.4811, 0.2808, 0.81], ["Hf", 0.1833, 0.4916, 0.9329], ["Hf", 0.8292, 0.3244, 0.8102], ["N", 0.2602, 0.6271, 0.7248], ["N", 0.8308, 0.5609, 0.9025], ["O", 0.3549, 0.2157, 0.8501], ["O", 0.1163, 0.8206, 0.8543], ["O", 0.9932, 0.9902, 0.664], ["O", 0.5309, 0.7218, 0.7869], ["O", 0.5245, 0.3628, 0.9037], ["O", 0.5484, 0.033, 0.7778], ["O", 0.8312, 0.6572, 0.9626], ["O", 0.5325, 0.6919, 0.7217], ["Hf", 0.2023, 0.0326, 0.8689], ["O", 0.202, 0.3511, 0.8554], ["O", 0.6566, 0.3122, 0.6647], ["O", 0.0205, 0.4859, 0.6663], ["Hf", 0.6669, 0.6495, 0.6943], ["O", 0.012, 0.8589, 0.9089], ["Hf", 0.3956, 0.5519, 0.7551], ["Nb", 0.0647, 0.6307, 0.8633], ["O", 0.3518, 0.1683, 0.6659], ["O", 0.7739, 0.6343, 0.7819], ["O", 0.0081, 0.3192, 0.9053], ["O", 0.505, 0.0298, 0.9616], ["O", 0.8483, 0.1788, 0.8412], ["O", 0.3542, 0.5359, 0.9059], ["O", 0.2101, 0.6243, 0.842], ["O", 0.012, 0.5151, 0.9609], ["Hf", 0.0216, 0.8089, 0.7021], ["O", 0.6454, 0.3381, 0.9606], ["O", 0.5093, 0.5164, 0.9629], ["N", 0.6667, 0.1979, 0.8997], ["O", 0.1048, 0.0632, 0.7149], ["O", 0.8509, 0.1959, 0.7775], ["O", 0.4469, 0.6027, 0.84], ["Hf", 0.8992, 0.0539, 0.6975], ["O", 0.5179, 0.8815, 0.9014], ["O", 0.6909, 0.2574, 0.7267], ["O", 0.3274, 0.1642, 0.9616], ["Hf", 0.0139, 0.1913, 0.8679], ["O", 0.3911, 0.1782, 0.7237], ["Nb", 0.3796, 0.715, 0.8156], ["Hf", 0.3494, 0.9865, 0.7608], ["O", 0.318, 0.0368, 0.9074], ["O", 0.3293, 0.6539, 0.6654], ["Hf", 0.4551, 0.7995, 0.698], ["Hf", 0.5307, 0.1609, 0.6933], ["Nb", 0.6999, 0.1124, 0.7507], ["O", 0.6498, 0.843, 0.9615], ["O", 0.1547, 0.8313, 0.6669], ["Hf", 0.8309, 0.8422, 0.8832], ["O", 0.6271, 0.2168, 0.8386], ["O", 0.841, 0.6709, 0.6667], ["O", 0.6419, 0.816, 0.6671], ["O", 0.1921, 0.3224, 0.6658], ["Hf", 0.3989, 0.4386, 0.8698], ["Hf", 0.1329, 0.6483, 0.7574], ["Hf", 0.7046, 0.3909, 0.8732], ["O", 0.2988, 0.3874, 0.7232], ["Hf", 0.998, 0.6726, 0.9337], ["O", 0.499, 0.9881, 0.6653], ["Hf", 0.8225, 0.1714, 0.9223], ["Nb", 0.513, 0.7468, 0.9279], ["N", 0.3379, 0.6674, 0.9577], ["O", 0.6356, 0.5005, 0.7242], ["O", 0.4643, 0.4407, 0.7875], ["O", 0.1494, 0.1425, 0.9026], ["O", 0.0084, 0.0214, 0.9636], ["O", 0.1654, 0.8515, 0.7385]]}, "definitions": "The barrier for holes is the channel's valence edge less the insulator's, and that for electrons is the insulator's conduction edge less the channel's. By our own rule, the glass's valence edge passes over one filled level for every 20 anions, which in oxides usually puts it 0.2 to 0.7 eV under the highest, and with nitrogen can put it further. Its conduction edge passes over up to as many empty levels that are spread over fewer than ten atoms.", "run_times": ["r²SCAN and HSE06 on the channel's crystal (8 atoms): 8 s on 16 vCPUs (Intel Xeon).", "melt, quench and vibrations of the glass with PET-MAD, 6 runs (105 atoms): 1,844 to 2,011 s each on 4 vCPUs (AMD EPYC).", "r²SCAN relaxation of the glass in the DFT code, 6 runs (105 atoms): 207 to 831 s each on 16 vCPUs (AMD EPYC, Intel Xeon).", "levels of the glass in the DFT code, once with HSE06 and twice with dielectric-dependent PBE0, 6 runs (105 atoms): 515 to 968 s each on 16 vCPUs (AMD EPYC, Intel Xeon).", "melt and quench of the insulator on the channel with PET-MAD, 10 runs (269 atoms): 664 to 19,338 s each on 16 vCPUs (AMD EPYC, Intel Xeon).", "r²SCAN relaxation of the stack in the DFT code, 10 runs (365 atoms): 257 to 823 s each on 16 vCPUs (AMD EPYC, Intel Xeon)."]}